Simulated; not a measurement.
{"formula": "Tl2CdIn3F12", "space_group": "R-3m", "property": "relaxed structure and formation energy", "method": {"name": "r²SCAN", "program": "our DFT code", "known_error": "On oxides and halides in our tests, it missed measured formation enthalpies by 0.07 eV per atom and volumes by 1% on average. Its competing phases and elements may have used any of our builds. Put on one zero, their energies agreed within 0.13 meV per atom in nine of ten, but about one magnetic run in fifty ended in another state."}, "notes": ["A learned potential took the relaxation's first steps, and DFT finished it. No distortion of lower symmetry was looked for, except any that an order of spins or orbitals brings, so the crystal may be unstable against one.", "The values with spin–orbit coupling rest on a further run, with no atom moved. All the others leave it out. In our tests on six compounds, our DFT code and VASP differed by 0.01 eV per atom on average in the coupling's effect on the formation energy.", "The hull is built from a list of measured and predicted phases of these elements, in the same method. Most of those were relaxed by a learned potential and then loosely by DFT, which in a few left the potential's cell as it was.", "Without spin–orbit coupling, which lowers free atoms of Tl, Pb, Bi and Po, the cohesive energy is too high.", "The states at the Fermi level are averaged over about 0.1 eV.", "A label such as F1 counts that element's sites, in the structure's order.", "Our list of phases has no other structure of this formula, so none was compared."], "caution": "Some of these results are doubtful; see the notes after them.", "structure": {"cell": {"a": 7.989, "c": 19.412}, "sites": [["Tl", "6c", 0, 0, 0.3233], ["Cd", "3a", 0, 0, 0], ["In", "9d", 0.5, 0, 0.5], ["F", "18h", 0.1224, 0.8776, 0.1902], ["F", "18h", 0.1389, 0.8611, 0.9392]], "relaxed_in": "r²SCAN", "before_relaxation": {"source": "a calculated one from the Alexandria database", "space_group": "R-3m", "cell": {"a": 8.127, "c": 19.335}, "sites": [["Tl", "6c", 0, 0, 0.3299], ["Cd", "3a", 0, 0, 0], ["In", "9d", 0.5, 0, 0.5], ["F", "18h", 0.1237, 0.8763, 0.1888], ["F", "18h", 0.1416, 0.8584, 0.9415]]}}, "values": {"formation_energy_eV_per_atom": -2.449, "energy_above_hull_meV_per_atom": 91, "cohesive_energy_eV_per_atom": 3.73, "band_gap_eV": 0.0, "states_at_fermi_level_per_eV_per_atom": 0.23, "unenhanced_sommerfeld_coefficient_mJ_per_K2_per_mol_of_atoms": 0.54, "density_g_per_cm3": 5.08, "volume_Å3_per_atom": 19.87, "magnetic_order": "none", "formation_energy_with_spin_orbit_eV_per_atom": -2.427, "band_gap_with_spin_orbit_eV": 0.0, "states_at_fermi_level_with_spin_orbit_per_eV_per_atom": 0.27, "dimensions_of_bonding": 3, "is_polar": false, "nearest_neighbours_Å": {"In–F": 2.09, "Cd–F": 2.26, "Tl–F": 2.87}, "neighbours": {"Tl": "6 F (3 at 2.87 and 3 at 3.09 Å)", "Cd": "6 F at 2.26 Å [CdF₆ octahedron, angles 85 to 95°]", "In": "6 F (2 at 2.09 and 4 at 2.12 Å) [InF₆ octahedron, angles 85 to 95°]", "F1": "2 In at 2.12 Å (141° apart) and 1 Tl at 3.09 Å", "F2": "1 In at 2.09 Å, 1 Cd at 2.26 Å (In–F–Cd 132°) and 1 Tl at 2.87 Å"}, "shortest_distances_of_other_pairs_Å": {"Tl–In": 3.82, "Cd–In": 3.97, "In–In": 3.99}, "lowest_mixture_of_other_formulas": [{"formula": "TlIn2F7", "space_group": "Cmmm", "share_of_atoms": 0.556, "formation_energy_eV_per_atom": -2.666, "structure_is_from": "Alexandria"}, {"formula": "TlInF4", "space_group": "C2/c", "share_of_atoms": 0.333, "formation_energy_eV_per_atom": -2.555, "structure_is_by_analogy": true}, {"formula": "CdF2", "space_group": "Fm-3m", "share_of_atoms": 0.083, "formation_energy_eV_per_atom": -2.495, "structure_is_from": "the Materials Project"}, {"formula": "Cd", "share_of_atoms": 0.028}], "energy_above_that_mixture_meV_per_atom": 91}, "notes_on_the_results": {"notes": ["Through its 6 F, Tl shares faces with 3 In, and corners with 3 Cd. Through its 6 F, Cd shares corners with 6 Tl and 6 In. Through its 6 F, In shares faces with 2 Tl, and corners with 2 Cd and 4 In (In–F–In 141°).", "The formation energy is relative to hcp Tl, hcp Cd, tetragonal In and F₂ molecules.", "No lower state came from starting with parallel spins.", "Its Fermi level lies about 0.4 eV above a gap of about 4.7 eV, with 1 electron between them for every 18 atoms.", "In our runs, under 1% of the halogen-rich crystals that began from a measured structure were metals without moments. So the real crystal may distort, split its valences or take moments, and have a gap, though HSE06 seldom opened one in such a metal's own structure."]}, "run_times": {"relaxation_and_ground_state": ["The learned potential PET-MAD, first guess at the structure, which DFT may not use (18 atoms): 17 s on 4 vCPUs (AMD EPYC).", "Our DFT code, r²SCAN single point, 2 runs (18 atoms): 19 s (108 k-points, light settings) and 30 s (3×3×3 k-mesh, spin-polarised) on 4 vCPUs (Intel Xeon).", "Our DFT code, r²SCAN single point, 2 runs (18 atoms, 108 k-points, spin-polarised, light settings): 5 to 11 s each on 16 vCPUs (Intel Xeon).", "Our DFT code, r²SCAN relaxation, 2 runs (18 atoms): 13 s (7×7×7 k-mesh, 2 steps) and 20 s (5×5×5 k-mesh, 7 steps) on 16 vCPUs (Intel Xeon).", "Our DFT code, r²SCAN single point with band energies (18 atoms, 5×5×5 k-mesh, bands at 91 k-points): 9 s on 16 vCPUs (AMD EPYC).", "Our DFT code, r²SCAN single point with density of states (18 atoms, 4×4×4 k-mesh, 8×8×8 k-mesh for the density of states): 12 s on 16 vCPUs (Intel Xeon).", "Our DFT code, r²SCAN+SOC single point with density of states (18 atoms, 4×4×4 k-mesh, 8×8×8 k-mesh for the density of states): 34 s on 16 vCPUs (Intel Xeon).", "Together these used 32 vCPU-minutes."]}}